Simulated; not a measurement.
{"formula": "RuSbAs", "space_group": "Pmn2_1", "property": "dielectric response", "method": {"name": "r²SCAN perturbation theory, at 0 K", "program": "dft"}, "notes": ["In our tests on crystals that have gaps under 1.5 eV and no Pb or Bi, the electronic permittivity was up to 40% off.", "The indices and the reflectance, at normal incidence, hold well below the gap and above the vibrations, and the polarisability is by Clausius and Mossotti's relation. A single permittivity is a mean over directions, and the single index and the reflectance follow from the mean electronic permittivity. The principal indices are listed lowest first, and the birefringence is their spread.", "Tensors have x along a and y in the plane of a and b, and a Born tensor is that of the atom at its site's listed position, with a row for each direction of the field.", "The listed frequencies are harmonic, at Γ and transverse, with each degenerate set given once. Stability away from Γ wasn't calculated.", "The static permittivity is for a cell that keeps its shape, so it leaves out any part from a piezoelectric strain.", "The values leave out spin–orbit coupling."], "caution": "Some of these results are doubtful; see the notes after them.", "values": {"static_permittivity": 33.6, "electronic_permittivity": 21.2, "ionic_permittivity": 12.4, "refractive_index": 4.61, "principal_refractive_indices": [4.235, 4.56, 4.989], "birefringence": 0.754, "reflectance_below_the_gap": 0.414, "electronic_polarisability_Å3_per_formula_unit": 11.9, "static_permittivity_tensor": [[36.0, 0, 0], [0, 31.0, 0], [0, 0, 33.9]], "electronic_permittivity_tensor": [[17.9, 0, 0], [0, 20.8, 0], [0, 0, 24.9]], "born_charges_e": [{"site": "Ru", "mean": -6.18, "tensor": [[-6.89, 0, 0], [0, -6.24, 0.48], [0, 1.05, -5.41]]}, {"site": "Sb", "mean": 3.25, "tensor": [[3.67, 0, 0], [0, 3.18, 0.22], [0, -0.05, 2.9]]}, {"site": "As", "mean": 2.93, "tensor": [[3.22, 0, 0], [0, 3.06, 0.07], [0, -0.43, 2.51]]}], "infrared_active_frequencies_cm-1": [126, 127, 147, 195, 197, 202, 208, 217, 226, 240, 268, 273], "permittivity_that_each_adds": [1.22, 0.95, 0.85, 0.74, 4.79, 0.13, 0.0, 0.35, 1.13, 0.54, 0.97, 0.77], "other_optical_frequencies_cm-1": [99, 139, 180], "highest_polar_longitudinal_frequency_cm-1": 298}, "structure": {"cell": {"a": 3.117, "b": 5.703, "c": 6.463}, "sites": [["Ru", "2a", 0, 0.2298, 0], ["Sb", "2a", 0, 0.4205, 0.369], ["As", "2a", 0, 0.066, 0.6432]], "relaxed_in": "r²SCAN", "starting_structure": "a calculated one from the Open Quantum Materials Database"}, "ground_state": {"method": "r²SCAN", "program": "dft", "energy_above_hull_meV_per_atom": 23, "magnetic_order": "none"}, "notes_on_the_results": {"notes": ["The k-mesh may be coarse for the vibrations. It wasn't refined further, since a small error in their forces would change the static permittivity by under 4%.", "The least direct gap is only 0.85 eV in r²SCAN, whose gaps are usually too narrow, so the electronic permittivity and the figures that grow with it may be too large. In our tests r²SCAN's ε∞ was 7% above measurement in GaAs, but 29% in Cu₂O, whose band edge has d states.", "Of the 12.4 that the ions add to the mean permittivity, 4.79 comes from the vibration at 197 cm⁻¹ (kinetic energy 55% Ru and 42% As), 1.22 from that at 126 cm⁻¹ (56% Sb, 33% As and 11% Ru) and 1.13 from that at 226 cm⁻¹ (56% Sb, 30% Ru and 14% As). The polar vibrations' mean frequency, weighted by what each adds and taken over inverse squares, is 180 cm⁻¹.", "The lowest optical vibration's kinetic energy is 96% Sb, and the highest one's 76% As and 18% Ru.", "The remaining notes are on the crystal's structure and ground state.", "In r²SCAN, a gap as narrow as this crystal's is often half the real one, or less."], "on_the_method": {"known_error": "In our tests against measurements, in r²SCAN, electronic permittivities over 5, in transition metals' compounds, were typically 16% too high (12 crystals), and static ones from 20 to 40 were 16% off (20, mostly measured at room temperature)."}}, "run_times": {"this_property": ["r²SCAN DFPT Γ-point phonons, permittivity and Born charges with their ground state (6 atoms, 200 k-points, further k-points of its own for the field's response): 94 s on 16 vCPUs (Intel Xeon)."]}}